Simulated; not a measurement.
{"formula": "ZnInAlSe4", "space_group": "I-4", "property": "relaxed structure and formation energy", "method": {"name": "r²SCAN+rVV10", "program": "dft", "known_error": "On compounds with a large volume per atom in our tests, it missed measured formation enthalpies by 0.06 eV per atom and volumes by 1.7% on average. Its competing phases and elements may have used any of our builds. Put on one zero, their energies agreed within 0.13 meV per atom in nine of ten, but about one magnetic run in fifty ended in another state."}, "notes": ["A learned potential took the relaxation's first steps, and DFT finished it. No distortion of lower symmetry was looked for, except any that an order of spins or orbitals brings, so the crystal may be unstable against one.", "The hull is built from a list of measured and predicted phases of these elements, in the same method. Most of those were relaxed by a learned potential and then loosely by DFT, which in a few left the potential's cell as it was.", "The formation energy is relative to hcp Zn, fcc In, fcc Al and trigonal Se.", "Our list of phases has no other structure of this formula, so none was compared.", "The gap in r²SCAN+rVV10 is typically 20 to 30% too narrow, by our tests."], "structure": {"cell": {"a": 5.557, "c": 11.404}, "sites": [["Zn", "2a", 0, 0, 0], ["In", "2c", 0, 0.5, 0.25], ["Al", "2b", 0, 0, 0.5], ["Se", "8g", 0.2195, 0.2703, 0.6249]], "relaxed_in": "r²SCAN+rVV10", "before_relaxation": {"source": "a calculated one from the Open Quantum Materials Database", "space_group": "I-4", "cell": {"a": 5.652, "c": 11.582}, "sites": [["Zn", "2a", 0, 0, 0], ["In", "2c", 0, 0.5, 0.25], ["Al", "2b", 0, 0, 0.5], ["Se", "8g", 0.2195, 0.2687, 0.6244]]}}, "values": {"formation_energy_eV_per_atom": -0.855, "energy_above_hull_meV_per_atom": 2, "cohesive_energy_eV_per_atom": 3.55, "band_gap_eV": 2.08, "gap_is_direct": true, "least_direct_gap_eV": 2.08, "density_g_per_cm3": 4.93, "volume_Å3_per_atom": 25.16, "magnetic_order": "none", "dimensions_of_bonding": 3, "is_polar": false, "nearest_neighbours_Å": {"Al–Se": 2.4, "Zn–Se": 2.47, "In–Se": 2.59}, "neighbours": {"Zn": "4 Se at 2.47 Å [ZnSe₄ tetrahedron]", "In": "4 Se at 2.59 Å [InSe₄ tetrahedron]", "Al": "4 Se at 2.40 Å [AlSe₄ tetrahedron]", "Se": "1 Al at 2.40 Å, 1 Zn at 2.47 Å and 1 In at 2.59 Å"}, "shortest_distances_of_other_pairs_Å": {"Zn–Al": 3.93, "Zn–In": 3.98, "In–Al": 3.98}, "lowest_mixture_of_other_formulas": [{"formula": "ZnAl2Se4", "space_group": "I-4", "share_of_atoms": 0.5, "formation_energy_eV_per_atom": -0.976, "structure_is_from": "the Materials Project"}, {"formula": "ZnIn2Se4", "space_group": "I-4", "share_of_atoms": 0.5, "formation_energy_eV_per_atom": -0.737, "structure_is_from": "the Materials Project"}], "energy_above_that_mixture_meV_per_atom": 2}, "notes_on_the_results": {"notes": ["Through its 4 Se, Zn shares corners with 4 In and 4 Al. Through its 4 Se, In shares corners with 4 Zn and 4 Al. Through its 4 Se, Al shares corners with 4 Zn and 4 In.", "No moments survive from a start with parallel spins.", "The band gap is direct, at Γ."]}, "run_times": {"relaxation_and_ground_state": ["The learned potential PET-MAD, first guess at the structure, which DFT may not use (7 atoms): 12 s on 4 vCPUs (Intel Xeon).", "r²SCAN+rVV10 single point, 2 runs (7 atoms): 15 s (4×4×4 k-mesh, spin-polarised) and 17 s (245 k-points) on 4 vCPUs (AMD EPYC).", "r²SCAN+rVV10 relaxation (7 atoms, 4×4×4 k-mesh, 5 steps): 18 s on 4 vCPUs (AMD EPYC).", "r²SCAN+rVV10 single point with band energies, 2 runs (7 atoms, 4×4×4 k-mesh): 9 s (bands at 3 k-points) and 14 s (bands at 49 k-points) on 4 vCPUs (AMD EPYC).", "Together these used 5.7 vCPU-minutes."]}}